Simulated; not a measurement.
{"formula": "CsKLi2Te2", "space_group": "P4mm", "property": "spin–orbit splittings at the band edges", "method": {"name": "r²SCAN with spin–orbit coupling", "program": "dft", "known_error": "In our tests on 11 semiconductors with no atom heavier than tellurium, r²SCAN's split-off energies were typically 5% under the measured ones (in Carrier and Wei, arXiv:cond-mat/0403409), while its gaps are usually too narrow, and its spin splittings have had only one test against measurement (Sakano et al., arXiv:1205.3005)."}, "notes": ["The bands, and so the gap, were made self-consistent with spin–orbit coupling, with no atom moved.", "The remaining notes are on the crystal's structure and ground state.", "The gap in r²SCAN+rVV10 is typically 20 to 30% too narrow, by our tests.", "With spin–orbit coupling a gap in r²SCAN+rVV10 is usually too narrow, so it needn't be nearer the real one than the gap without."], "structure": {"cell": {"a": 4.912, "c": 8.124}, "sites": [["Cs", "1a", 0, 0, 0], ["K", "1b", 0.5, 0.5, 0.338], ["Li", "2c", 0.5, 0, 0.6498], ["Te", "1a", 0, 0, 0.4625], ["Te", "1b", 0.5, 0.5, 0.8275]], "relaxed_in": "r²SCAN+rVV10", "starting_structure": "a calculated one from the Open Quantum Materials Database"}, "values": {"r²SCAN_gap_without_the_coupling_eV": 2.77, "r²SCAN_gap_with_the_coupling_eV": 2.51, "valence_top_at": "Z", "conduction_bottom_at": "Γ", "valence_spin_splitting_meV": 0, "valence_spin_splitting_coefficient_α_eV_Å": "under 0.05", "conduction_spin_splitting_meV": 0, "conduction_spin_splitting_coefficient_α_eV_Å": "under 0.05"}, "ground_state": {"method": "r²SCAN+rVV10", "program": "dft", "energy_above_hull_meV_per_atom": 18, "magnetic_order": "none"}, "notes_on_the_results": {"notes": ["Without the coupling, neither edge is a threefold level that lies clear of the other bands, so no split-off energy is given.", "Spins at the valence edge: the band's two branches lie within 1 meV of each other. Near Z they have no splitting that is linear in k, or one with a coefficient under 0.05 eV Å.", "Spins at the conduction edge: the band's two branches lie within 1 meV of each other. Near Γ they have no splitting that is linear in k, or one with a coefficient under 0.05 eV Å."]}, "run_times": {"this_property": ["r²SCAN single point, 2 runs (6 atoms): 8 s (75 k-points) and 12 s (192 k-points) on 4 vCPUs (Intel Xeon).", "r²SCAN single point with band energies, 2 runs (6 atoms, 75 k-points): 9 s (bands at 12 k-points) and 18 s (bands at 59 k-points) on 4 vCPUs (Intel Xeon).", "r²SCAN+SOC single point with band energies (6 atoms, 75 k-points, with a search for the band edges over many further k-points): 24 s on 16 vCPUs (Intel Xeon).", "Together these used 9.5 vCPU-minutes."]}}